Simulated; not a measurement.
{"formula": "PrZn11", "space_group": "I4_1/amd", "property": "plasma frequency and Fermi velocity", "method": {"name": "r²SCAN", "program": "Our DFT code and BoltzTraP2 26.3.1", "known_error": "In our tests on 28 metals, its plasma frequencies missed the measured ones by 13% in the median and were mostly too high, most of all in the magnets Fe and FeSn, at 1.7 and 2.6 times the measured."}, "notes": ["BoltzTraP2 interpolated the bands from 430 irreducible k-points. The sums over the Fermi surface are at 300 K, without spin–orbit coupling. The plasma frequency is Drude's, unscreened. All electrons are taken to have one mean free path λ, which isn't calculated. Correlations that make electrons heavier are left out.", "The remaining notes are on the crystal's structure and ground state.", "Pr is calculated as trivalent, with its 4f electrons held in the core, so their moment and levels are left out. Its PAW file is pslibrary's, regenerated with an added f projector that was set by agreement with VASP."], "caution": "The crystal's structure or ground state is in some doubt; see the notes after the results.", "structure": {"origin_choice": 2, "cell": {"a": 10.509, "c": 6.762}, "sites": [["Pr", "4a", 0, 0.75, 0.125], ["Zn", "4b", 0, 0.25, 0.375], ["Zn", "8d", 0, 0, 0.5], ["Zn", "32i", 0.1226, 0.0442, 0.1791]], "relaxed_in": "r²SCAN", "starting_structure": "a calculated one from the Materials Project"}, "values": {"plasma_frequency_eV": 3.75, "rms_fermi_velocity_1e5_m_per_s": 6.01, "resistivity_times_mean_free_path_1e-16_ohm_m2": 23.3, "lowest_plasma_frequency_eV": 3.52, "highest_plasma_frequency_eV": 4.17, "resistivity_times_mean_free_path_along_best_axis_1e-16_ohm_m2": 20.2, "resistivity_times_mean_free_path_along_worst_axis_1e-16_ohm_m2": 25.3}, "ground_state": {"method": "r²SCAN", "program": "our DFT code", "energy_above_hull_meV_per_atom": 0, "magnetic_order_without_4f_moments": "none"}, "notes_on_the_results": {"notes": ["The plasma frequency is 3.52 eV in the ab plane and 4.17 along c, with a root mean square of 3.75. On their own k-mesh, these sums have 0.23 states per eV and atom at the Fermi level.", "The resistivity times λ is 25.3 × 10⁻¹⁶ Ω m² in the ab plane and 20.2 along c, with a harmonic mean of 23.3.", "The remaining notes are on the crystal's structure and ground state.", "Learned potentials relaxed some other structures of this formula and put them higher, and DFT didn't calculate them, so one may still be lower."]}, "run_times": {"this_property": ["Our DFT code, r²SCAN single point with band energies, 7 runs (24 atoms, 160 k-points): from 15 s (bands at 36 k-points) to 79 s (bands at 320 k-points) on 16 vCPUs (AMD EPYC), summing to 6.0 min.", "BoltzTraP2, band interpolation and Boltzmann transport, 4 runs (24 atoms, 6 bands): from 5 s (36 irreducible k-points) to 9 s (430 irreducible k-points) on 4 vCPUs (AMD EPYC), summing to 26 s.", "Together these used 98 vCPU-minutes."]}}